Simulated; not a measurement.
{"series": "Wurtzites with 3 Si on cation sites and 1 cation vacancy, in a cell of 48 formula units, stress-free", "what_changes": "the host", "about": "These values are gathered from the members' own records, and the series may have further members that aren't given here. A pair of members is compared in the methods that have both. The methods disagree on it if two put it in opposite orders, each by more than any stated margin, and it's otherwise too close to tell if one is within that margin. Signs are counted likewise. A percentage is null where the mean size is within the margin. Agreement between methods doesn't show that they're right.", "quantities": [{"quantity": "the rock salt phase's energy over the wurtzite phase's, in meV per formula unit", "methods_and_checks": ["DFT, from structures that the learned potential PET-MAD proposed. Each semilocal functional has its own relaxations, and any other method is a single point on those of r²SCAN+rVV10. Rock salt's cations are always quasi-random. The nearest checks against measurements follow, for r²SCAN+rVV10. The dopant's share past which rock salt is lower than wurtzite, against where it first appears in films: 33% off on 4 values (mark 25%). This missed our marks. It's 49% against 35 to 40% in AlScN, 37% against 58% in ZnMgO, and 19% against 30% in AlCrN."], "members": [{"member": "AlN", "r²SCAN+rVV10": 301.5, "r²SCAN": 342.8, "PBEsol": 205.9, "LDA": 190.7, "HSE06": 290.6}, {"member": "GaN", "r²SCAN+rVV10": 835.7, "r²SCAN": 889.0, "PBEsol": 791.7, "LDA": 808.2, "HSE06": 891.3}, {"member": "Al0.75Sc0.25N", "r²SCAN+rVV10": 181.4, "r²SCAN": 225.8, "PBEsol": 95.3, "LDA": 73.8, "HSE06": 185.7}, {"member": "Al0.67Sc0.33N", "r²SCAN+rVV10": 132.1, "r²SCAN": 177.5, "PBEsol": 52.7, "LDA": 28.8, "HSE06": 140.9}], "agreement": {"margin": 2.0, "all methods": {"on_each_member's_sign": {"agree": 4, "disagree": 0}, "on_each_pair's_order": {"agree": 6, "disagree": 0}}, "r²SCAN against r²SCAN+rVV10": {"on_each_member's_sign": {"agree": 4, "disagree": 0}, "on_each_pair's_order": {"agree": 6, "disagree": 0}, "mean_difference": 46.1, "mean_absolute_difference_as_percent_of_the_mean_size": 12.7, "mean_absolute_difference_in_changes_between_members_as_percent_of_their_mean_size": 1.7}, "PBEsol against r²SCAN+rVV10": {"on_each_member's_sign": {"agree": 4, "disagree": 0}, "on_each_pair's_order": {"agree": 6, "disagree": 0}, "mean_difference": -76.3, "mean_absolute_difference_as_percent_of_the_mean_size": 21.0, "mean_absolute_difference_in_changes_between_members_as_percent_of_their_mean_size": 7.2}, "LDA against r²SCAN+rVV10": {"on_each_member's_sign": {"agree": 4, "disagree": 0}, "on_each_pair's_order": {"agree": 6, "disagree": 0}, "mean_difference": -87.3, "mean_absolute_difference_as_percent_of_the_mean_size": 24.1, "mean_absolute_difference_in_changes_between_members_as_percent_of_their_mean_size": 11.4}, "HSE06 against r²SCAN+rVV10": {"on_each_member's_sign": {"agree": 4, "disagree": 0}, "on_each_pair's_order": {"agree": 6, "disagree": 0}, "mean_difference": 14.4, "mean_absolute_difference_as_percent_of_the_mean_size": 5.5, "mean_absolute_difference_in_changes_between_members_as_percent_of_their_mean_size": 9.1}}}, {"quantity": "the wurtzite phase's gap, in eV", "methods_and_checks": ["DFT, from structures that the learned potential PET-MAD proposed. Each semilocal functional has its own relaxations, and any other method is a single point on those of r²SCAN+rVV10. The gap counts a defect's level. The nearest checks against measurements follow. The HSE06 gap, against AlScN, AlBN, AlYN and ZnMgO films: 12% off on 13 values (mark 10%); the changes are 39% off; 7 of 8 go the right way. This missed our marks."], "members": [{"member": "AlN", "r²SCAN+rVV10": 3.27, "r²SCAN": 3.27, "PBEsol": 2.6, "LDA": 2.86, "HSE06": 4.03}, {"member": "GaN", "r²SCAN+rVV10": 1.35, "r²SCAN": 1.34, "PBEsol": 0.89, "LDA": 1.09, "HSE06": 2.26}, {"member": "Al0.75Sc0.25N", "r²SCAN+rVV10": 3.13, "r²SCAN": 3.15, "PBEsol": 2.72, "LDA": 2.7, "HSE06": 4.0}, {"member": "Al0.67Sc0.33N", "r²SCAN+rVV10": 2.87, "r²SCAN": 2.9, "PBEsol": 2.47, "LDA": 2.43, "HSE06": 3.7}], "agreement": {"margin": 0.03, "all methods": {"on_each_member's_sign": {"agree": 4, "disagree": 0}, "on_each_pair's_order": {"agree": 5, "disagree": 1}}, "r²SCAN against r²SCAN+rVV10": {"on_each_member's_sign": {"agree": 4, "disagree": 0}, "on_each_pair's_order": {"agree": 6, "disagree": 0}, "mean_difference": 0.01, "mean_absolute_difference_as_percent_of_the_mean_size": 0.6, "mean_absolute_difference_in_changes_between_members_as_percent_of_their_mean_size": 2.3}, "PBEsol against r²SCAN+rVV10": {"on_each_member's_sign": {"agree": 4, "disagree": 0}, "on_each_pair's_order": {"agree": 5, "disagree": 1}, "mean_difference": -0.485, "mean_absolute_difference_as_percent_of_the_mean_size": 18.3, "mean_absolute_difference_in_changes_between_members_as_percent_of_their_mean_size": 14.3}, "LDA against r²SCAN+rVV10": {"on_each_member's_sign": {"agree": 4, "disagree": 0}, "on_each_pair's_order": {"agree": 6, "disagree": 0}, "mean_difference": -0.385, "mean_absolute_difference_as_percent_of_the_mean_size": 14.5, "mean_absolute_difference_in_changes_between_members_as_percent_of_their_mean_size": 9.3}, "HSE06 against r²SCAN+rVV10": {"on_each_member's_sign": {"agree": 4, "disagree": 0}, "on_each_pair's_order": {"agree": 5, "disagree": 0, "too_close_to_tell": 1}, "mean_difference": 0.843, "mean_absolute_difference_as_percent_of_the_mean_size": 31.7, "mean_absolute_difference_in_changes_between_members_as_percent_of_their_mean_size": 8.1}}}, {"quantity": "the barrier to uniform reversal by the layered hexagonal structure, in meV per formula unit", "methods_and_checks": ["DFT, from structures that the learned potential PET-MAD proposed. Each semilocal functional has its own relaxations, and any other method is a single point on those of r²SCAN+rVV10. A barrier is its top over the starting state, so it leaves out the larger climb from any lower structure on the way. Barriers have no measured values. The nearest checks against measurements follow, for r²SCAN+rVV10. The steepest slope of a uniform reversal's energy against its polarisation, in stress-free cells, against alloy films' coercive fields: 4.0 times as large on 9 values (mark 50%). This missed our marks. In clamped AlScN it's 6 times. Films switch by nuclei and moving walls. That slope's relative changes, against those of coercive fields: the changes are 39% off; 12 of 14 go the right way. This met our marks."], "members": [{"member": "AlN", "r²SCAN+rVV10": 220.1, "r²SCAN": 229.5, "PBEsol": 186.7, "LDA": 184.9, "HSE06": 217.8}, {"member": "GaN", "r²SCAN+rVV10": 459.8, "r²SCAN": 464.9, "PBEsol": 436.6, "LDA": 452.5, "HSE06": 460.3}, {"member": "Al0.75Sc0.25N", "r²SCAN+rVV10": 137.8, "r²SCAN": 148.1, "PBEsol": 101.6, "LDA": 95.1, "HSE06": 136.4}, {"member": "Al0.67Sc0.33N", "r²SCAN+rVV10": 112.9, "r²SCAN": 123.4, "PBEsol": 77.7, "LDA": 69.8, "HSE06": 112.7}], "agreement": {"margin": 2.0, "all methods": {"on_each_member's_sign": {"agree": 4, "disagree": 0}, "on_each_pair's_order": {"agree": 6, "disagree": 0}}, "r²SCAN against r²SCAN+rVV10": {"on_each_member's_sign": {"agree": 4, "disagree": 0}, "on_each_pair's_order": {"agree": 6, "disagree": 0}, "mean_difference": 8.82, "mean_absolute_difference_as_percent_of_the_mean_size": 3.8, "mean_absolute_difference_in_changes_between_members_as_percent_of_their_mean_size": 1.5}, "PBEsol against r²SCAN+rVV10": {"on_each_member's_sign": {"agree": 4, "disagree": 0}, "on_each_pair's_order": {"agree": 6, "disagree": 0}, "mean_difference": -32.0, "mean_absolute_difference_as_percent_of_the_mean_size": 13.8, "mean_absolute_difference_in_changes_between_members_as_percent_of_their_mean_size": 3.6}, "LDA against r²SCAN+rVV10": {"on_each_member's_sign": {"agree": 4, "disagree": 0}, "on_each_pair's_order": {"agree": 6, "disagree": 0}, "mean_difference": -32.1, "mean_absolute_difference_as_percent_of_the_mean_size": 13.8, "mean_absolute_difference_in_changes_between_members_as_percent_of_their_mean_size": 10.2}, "HSE06 against r²SCAN+rVV10": {"on_each_member's_sign": {"agree": 4, "disagree": 0}, "on_each_pair's_order": {"agree": 6, "disagree": 0}, "mean_difference": -0.85, "mean_absolute_difference_as_percent_of_the_mean_size": 0.5, "mean_absolute_difference_in_changes_between_members_as_percent_of_their_mean_size": 0.9}}}, {"quantity": "the barrier on the lowest free path found, in meV per formula unit", "methods_and_checks": ["DFT, from structures that the learned potential PET-MAD proposed. Each semilocal functional has its own relaxations, and any other method is a single point on those of r²SCAN+rVV10. A barrier is its top over the starting state, so it leaves out the larger climb from any lower structure on the way. On a free path the rows of atoms needn't reverse in step, so its barrier depends on the cell's size. The main method is r²SCAN+rVV10. The other methods have only the saddle that is highest in the main one. Barriers have no measured values. The nearest checks against measurements follow, for r²SCAN+rVV10. The steepest slope of a uniform reversal's energy against its polarisation, in stress-free cells, against alloy films' coercive fields: 4.0 times as large on 9 values (mark 50%). This missed our marks. In clamped AlScN it's 6 times. Films switch by nuclei and moving walls. That slope's relative changes, against those of coercive fields: the changes are 39% off; 12 of 14 go the right way. This met our marks."], "members": [{"member": "AlN", "r²SCAN+rVV10": 69.5, "r²SCAN": 66.6, "PBEsol": 67.7, "LDA": 70.2, "HSE06": 67.5}, {"member": "GaN", "r²SCAN+rVV10": 97.8, "r²SCAN": 92.2, "PBEsol": 91.8, "LDA": 98.6, "HSE06": 88.8}, {"member": "Al0.75Sc0.25N", "r²SCAN+rVV10": 67.9, "r²SCAN": 67.1, "PBEsol": 63.4, "LDA": 64.3, "HSE06": 65.8}, {"member": "Al0.67Sc0.33N", "r²SCAN+rVV10": 64.5, "r²SCAN": 66.0, "PBEsol": 55.9, "LDA": 52.8, "HSE06": 63.9}], "agreement": {"margin": 2.0, "all methods": {"on_each_member's_sign": {"agree": 4, "disagree": 0}, "on_each_pair's_order": {"agree": 3, "disagree": 0, "too_close_to_tell": 3}}, "r²SCAN against r²SCAN+rVV10": {"on_each_member's_sign": {"agree": 4, "disagree": 0}, "on_each_pair's_order": {"agree": 3, "disagree": 0, "too_close_to_tell": 3}, "mean_difference": -1.95, "mean_absolute_difference_as_percent_of_the_mean_size": 3.6, "mean_absolute_difference_in_changes_between_members_as_percent_of_their_mean_size": 23.1}, "PBEsol against r²SCAN+rVV10": {"on_each_member's_sign": {"agree": 4, "disagree": 0}, "on_each_pair's_order": {"agree": 5, "disagree": 0, "too_close_to_tell": 1}, "mean_difference": -5.23, "mean_absolute_difference_as_percent_of_the_mean_size": 7.0, "mean_absolute_difference_in_changes_between_members_as_percent_of_their_mean_size": 21.6}, "LDA against r²SCAN+rVV10": {"on_each_member's_sign": {"agree": 4, "disagree": 0}, "on_each_pair's_order": {"agree": 5, "disagree": 0, "too_close_to_tell": 1}, "mean_difference": -3.45, "mean_absolute_difference_as_percent_of_the_mean_size": 5.6, "mean_absolute_difference_in_changes_between_members_as_percent_of_their_mean_size": 41.2}, "HSE06 against r²SCAN+rVV10": {"on_each_member's_sign": {"agree": 4, "disagree": 0}, "on_each_pair's_order": {"agree": 4, "disagree": 0, "too_close_to_tell": 2}, "mean_difference": -3.43, "mean_absolute_difference_as_percent_of_the_mean_size": 4.6, "mean_absolute_difference_in_changes_between_members_as_percent_of_their_mean_size": 24.9}}}, {"quantity": "the polarisation that reverses by the layered hexagonal structure, in μC/cm²", "methods_and_checks": ["DFT, from structures that the learned potential PET-MAD proposed. Each semilocal functional has its own relaxations, and any other method is a single point on those of r²SCAN+rVV10. The nearest checks against measurements follow, for r²SCAN+rVV10. The polarisation, against the remanent one of AlScN, AlBN, AlYN, AlGdN, GaScN and ZnMgO films: 7% off on 15 values (mark 10%); the changes are 37% off; 6 of 6 go the right way. This met our marks."], "members": [{"member": "AlN", "r²SCAN+rVV10": 136.7, "r²SCAN": 136.4, "PBEsol": 135.5, "LDA": 137.7}, {"member": "GaN", "r²SCAN+rVV10": 136.0, "r²SCAN": 135.4, "PBEsol": 135.6, "LDA": 138.4}, {"member": "Al0.75Sc0.25N", "r²SCAN+rVV10": 116.7, "r²SCAN": 117.0, "PBEsol": 115.5, "LDA": 116.6}, {"member": "Al0.67Sc0.33N", "r²SCAN+rVV10": 112.0, "r²SCAN": 112.7, "PBEsol": 110.5, "LDA": 110.9}], "agreement": {"margin": 0.3, "all methods": {"on_each_member's_sign": {"agree": 4, "disagree": 0}, "on_each_pair's_order": {"agree": 5, "disagree": 1}}, "r²SCAN against r²SCAN+rVV10": {"on_each_member's_sign": {"agree": 4, "disagree": 0}, "on_each_pair's_order": {"agree": 6, "disagree": 0}, "mean_difference": 0.025, "mean_absolute_difference_as_percent_of_the_mean_size": 0.4, "mean_absolute_difference_in_changes_between_members_as_percent_of_their_mean_size": 4.8}, "PBEsol against r²SCAN+rVV10": {"on_each_member's_sign": {"agree": 4, "disagree": 0}, "on_each_pair's_order": {"agree": 5, "disagree": 0, "too_close_to_tell": 1}, "mean_difference": -1.07, "mean_absolute_difference_as_percent_of_the_mean_size": 0.9, "mean_absolute_difference_in_changes_between_members_as_percent_of_their_mean_size": 3.5}, "LDA against r²SCAN+rVV10": {"on_each_member's_sign": {"agree": 4, "disagree": 0}, "on_each_pair's_order": {"agree": 5, "disagree": 1}, "mean_difference": 0.55, "mean_absolute_difference_as_percent_of_the_mean_size": 0.9, "mean_absolute_difference_in_changes_between_members_as_percent_of_their_mean_size": 12.4}}}]}